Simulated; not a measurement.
{"formula": "Na3Ba2YbBiSb2", "space_group": "Amm2", "property": "effective masses", "method": {"name": "r²SCAN+rVV10 without spin–orbit coupling or phonons, as the bare bands' conductivity masses, averaged over each edge's carriers at 300 K", "program": "The DFT code and BoltzTraP2 26.3.1", "known_error": "Our tests don't cover masses that fail their checks, or that are from a gap under 0.1 eV."}, "notes": ["Carrier masses, by BoltzTraP2 on the DFT code's bands in r²SCAN+rVV10 without spin–orbit coupling, whose gap is 0.08 eV. They are averaged over the carriers in all of a band edge's valleys at 300 K, with one relaxation time. The figures in these notes are only a guide, and aren't given as values.", "Values are capped at 50 mₑ. A heavier mass is only rough, and the interpolation's noise can make it far too light.", "The remaining notes are on the crystal's structure and ground state.", "r²SCAN binds trivalent Yb too weakly, by about 0.6 eV for each Yb atom beyond its usual error, and divalent YbCl₂ by 0.4, in our tests against measurement.", "r²SCAN puts ytterbium's filled 4f states too high, so the real gap may be much wider than r²SCAN's."], "caution": "Some of these results are doubtful; see the notes after them.", "structure": {"cell": {"a": 4.939, "b": 14.088, "c": 8.467}, "sites": [["Na", "2a", 0, 0, 0], ["Na", "4d", 0, 0.1214, 0.3647], ["Ba", "4e", 0.5, 0.2125, 0.0228], ["Yb", "2b", 0.5, 0, 0.6516], ["Bi", "2b", 0.5, 0, 0.2589], ["Sb", "4d", 0, 0.1551, 0.7338]], "relaxed_in": "r²SCAN+rVV10", "starting_structure": "a calculated one from the Open Quantum Materials Database"}, "values": {"electron_mass_mₑ": null, "hole_mass_mₑ": null}, "ground_state": {"method": "r²SCAN+rVV10", "program": "dft", "energy_above_hull_meV_per_atom": 29, "magnetic_order": "none"}, "notes_on_the_results": {"notes": ["Electrons, whose edge lies at Γ: 0.12 mₑ along a, 0.78 along b and 1.50 along c, with a harmonic mean of 0.30. Their density-of-states mass, with all bands and valleys, is 0.54 mₑ. At the edge's own wavevector, the next band lies 0.29 eV higher. Among the states within 0.1 eV of the edge, that vertical distance falls to about 0.25 eV.", "Holes, whose edge lies at Γ: 72 mₑ along a, over 400 along b and over 400 along c, with a harmonic mean of 170. Their density-of-states mass, with all bands and valleys, is 38.6 mₑ. At the edge's own wavevector, the next band lies 0.01 eV lower. Among the states within 0.1 eV of the edge, that vertical distance falls to zero.", "With a gap under 0.1 eV the masses are unsure, since a slight error in the levels could close it, or change a light mass greatly.", "r²SCAN+rVV10 puts ytterbium's filled 4f states too high, so the holes here may be theirs where a real crystal's aren't.", "The remaining notes are on the crystal's structure and ground state.", "Spin–orbit coupling takes the ground state's density of states at the Fermi level from 0.00 to 0.38 per eV per atom."]}, "run_times": {"this_property": ["r²SCAN+rVV10 single point with band energies, 6 runs (9 atoms, 150 k-points): from 7 s (bands at 42 k-points) to 58 s (bands at 320 k-points) on 16 vCPUs, summing to 3.8 min.", "BoltzTraP2, band interpolation and Boltzmann transport (9 atoms, 9 bands, 589 irreducible k-points): 14 s on 4 vCPUs (Intel Xeon).", "Together these used 62 vCPU-minutes."]}}